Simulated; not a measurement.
{"formula": "Nb3Co4B7", "space_group": "Cmcm", "property": "magnetic ordering temperature, exchange couplings and magnons", "method": {"name": "r²SCAN linear response, with a classical Monte Carlo", "program": "The DFT code and UppASD 6.0.2"}, "notes": ["The spins are turned slightly, with all the electrons free to relax, and the energy is mapped on E = −Σ J e·e over pairs of unit vectors, so a positive J favours parallel spins.", "The model leaves out anisotropy, which can hold a collinear order against a small gain.", "The Curie–Weiss temperature is much rougher than an ordering temperature, and can have the wrong sign where couplings compete.", "A coupling's neighbours are the number of such pairs that an atom of its first site has, on average.", "An element's sites are numbered as they come in the structure.", "The remaining notes are on the crystal's structure and ground state.", "r²SCAN puts the magnetic metals Cr, Fe and Co too low in energy beside many of their compounds, so one that has been made can seem unstable, most of all where that element is among its competing phases."], "caution": "Some of these results are doubtful; see the notes after them.", "structure": {"cell": {"a": 3.181, "b": 18.29, "c": 8.842}, "sites": [["Nb", "4c", 0, 0.1985, 0.25], ["Nb", "8f", 0, 0.0808, 0.555], ["Co", "4c", 0, 0.0419, 0.25], ["Co", "4c", 0, 0.3438, 0.25], ["Co", "8f", 0, 0.301, 0.5058], ["B", "4c", 0, 0.4549, 0.25], ["B", "8f", 0, 0.2101, 0.6449], ["B", "8f", 0, 0.3901, 0.6477], ["B", "8f", 0, 0.4845, 0.5933]], "relaxed_in": "r²SCAN", "starting_structure": "a measured one from the Crystallography Open Database"}, "values": {"curie_temperature_K": null, "mean_field_temperature_K": 85, "curie_weiss_temperature_K": 81, "model_keeps_the_order": false, "magnon_bandwidth_meV": null, "mean_spins_with_what_they_induce_μB": {"Co2": 0.54, "Co3": 0.4}, "chief_couplings": [{"pair": "Co2–Co3", "distance_Å": 2.39, "neighbours": 2, "J_meV": 5.69}, {"pair": "Co2–Co3", "distance_Å": 3.77, "neighbours": 4, "J_meV": 1.75}, {"pair": "Co2–Co3", "distance_Å": 3.98, "neighbours": 4, "J_meV": 0.83}, {"pair": "Co3–Co3", "distance_Å": 2.45, "neighbours": 2, "J_meV": -1.17}, {"pair": "Co3–Co3", "distance_Å": 3.18, "neighbours": 2, "J_meV": -1.13}, {"pair": "Co3–Co3", "distance_Å": 4.32, "neighbours": 1, "J_meV": 1.95}, {"pair": "Co3–Co3", "distance_Å": 9.09, "neighbours": 2, "J_meV": -0.22}, {"pair": "Co3–Co3", "distance_Å": 9.09, "neighbours": 4, "J_meV": -0.05}, {"pair": "Co2–Co2", "distance_Å": 3.18, "neighbours": 2, "J_meV": -0.02}, {"pair": "Co2–Co2", "distance_Å": 5.82, "neighbours": 4, "J_meV": 1.77}]}, "ground_state": {"method": "r²SCAN", "program": "dft", "energy_above_hull_meV_per_atom": 7, "magnetic_order": "ferromagnetic", "kind_of_order_is_decided_in_this_method": false}, "notes_on_the_results": {"notes": ["In this calculation it is a metal.", "All of one atom's couplings add up to: Co2 +34.0, Co3 +10.4 meV. The model fades them out between 12 and 24 Å, and each sum is of the faded ones, though the chief couplings are given whole.", "Cooled in UppASD, the model ends in a spiral or canted state, 0.01 meV per spin below this order. That gain is 0.1% of the cooled state's energy. In that state the Co3–Co3 pairs at 2.45 Å that are parallel in this order have a mean cosine of +0.80, and the Co2–Co3 pairs at 3.77 Å that are parallel in this order have a mean cosine of +0.91.", "In a classical Monte Carlo (UppASD) the cooled state orders at 60 K, against 85 K in mean field. Since that state isn't the collinear order that was calculated, only the mean-field figure, which is nearly the same for both, is given as a value. In one direction its order has next to no stiffness, since its layers or chains are hardly coupled or since couplings cancel, and a lone layer or chain of such spins never quite orders. So the Monte Carlo's figure is only an estimate: the temperature at which the order spreads across the finite sample that was simulated, or across one of its layers. Whether and where the real crystal orders would depend on its anisotropy and on quantum fluctuations, which are left out.", "The response is on a k-mesh of 400 points, with a smearing of 0.1 eV.", "A metal's distant couplings converge slowly. In our test on 142 metals of up to 16 atoms, by the force theorem, a k-mesh 1.5 times as fine, with the couplings faded out by 36 Å, changed the mean-field temperature by a median 1%. It changed those stiffnesses and magnon speeds that we would give as values by a median 3%, and one in ten by over 14%, and it reversed the order's stability against small turns in 9 of the metals.", "The remaining notes are on the crystal's structure and ground state.", "The magnetic order is undecided, since the lowest states are too close to rank with confidence. DFT often gives a metal weak moments that the real one lacks, so this one's may not be real."]}, "run_times": {"this_property": ["r²SCAN single point (28 atoms, 81 k-points, spin-polarised, light settings): 9 s on 16 vCPUs (AMD EPYC).", "r²SCAN single point with exchange couplings (28 atoms, 400 k-points, spin-polarised): 47 min on 16 vCPUs (Intel Xeon).", "UppASD, classical Heisenberg Monte Carlo temperature scan with the model's ground state (6 spins and 4,090 couplings per cell, supercells of some thousands of spins): 9.0 min on 4 vCPUs (AMD EPYC).", "Together these used 13 vCPU-hours."]}}